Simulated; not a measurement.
{"formula": "YRh5In4", "space_group": "P4/mmm", "property": "relaxed structure and formation energy", "method": {"name": "r²SCAN", "program": "dft", "known_error": "On alloys and other crystals with few anions or none in our tests, it missed measured formation enthalpies by 0.05 eV per atom and volumes by 1.5% on average. Its competing phases and elements may have used any of our builds. Put on one zero, their energies agreed within 0.13 meV per atom in nine of ten, but about one magnetic run in fifty ended in another state."}, "notes": ["A learned potential took the relaxation's first steps, and DFT finished it. No distortion of lower symmetry was looked for, except any that an order of spins or orbitals brings, so the crystal may be unstable against one.", "The hull is built from a list of measured and predicted phases of these elements, in the same method. Most of those were relaxed by a learned potential and then loosely by DFT, which in a few left the potential's cell as it was.", "In our tests the cohesive energies of 22 transition metals missed by 0.4 eV per atom on average, and a compound carries its elements' errors in proportion.", "The states at the Fermi level are averaged over about 0.1 eV.", "A label such as Rh1 counts that element's sites, in the structure's order.", "The formation energy is relative to hcp Y (ferromagnetic in r²SCAN, unlike the real metal; the moments lower that metal by about 40 meV per Y atom), fcc Rh and tetragonal In.", "Our list of phases has no other structure of this formula, so none was compared."], "caution": "Some of these results are doubtful; see the notes after them.", "structure": {"cell": {"a": 3.278, "c": 15.928}, "sites": [["Y", "1a", 0, 0, 0], ["Rh", "1d", 0.5, 0.5, 0.5], ["Rh", "2h", 0.5, 0.5, 0.1098], ["Rh", "2h", 0.5, 0.5, 0.3046], ["In", "2g", 0, 0, 0.2061], ["In", "2g", 0, 0, 0.402]], "relaxed_in": "r²SCAN", "before_relaxation": {"source": "a calculated one from the Alexandria database", "space_group": "P4/mmm", "cell": {"a": 3.314, "c": 16.005}, "sites": [["Y", "1a", 0, 0, 0], ["Rh", "1d", 0.5, 0.5, 0.5], ["Rh", "2h", 0.5, 0.5, 0.1089], ["Rh", "2h", 0.5, 0.5, 0.3041], ["In", "2g", 0, 0, 0.2053], ["In", "2g", 0, 0, 0.4017]]}}, "values": {"formation_energy_eV_per_atom": -0.583, "energy_above_hull_meV_per_atom": 67, "cohesive_energy_eV_per_atom": 4.67, "band_gap_eV": 0.0, "states_at_fermi_level_per_eV_per_atom": 0.55, "unenhanced_sommerfeld_coefficient_mJ_per_K2_per_mol_of_atoms": 1.3, "density_g_per_cm3": 10.31, "volume_Å3_per_atom": 17.11, "magnetic_order": "none", "dimensions_of_bonding": 3, "is_polar": false, "nearest_neighbours_Å": {"Rh–In": 2.78, "Y–Rh": 2.9}, "neighbours": {"Y": "8 Rh at 2.90 Å, 4 Y at 3.28 Å and 2 In at 3.28 Å", "Rh1": "8 In at 2.79 Å and 6 Rh (2 at 3.11 and 4 at 3.28 Å)", "Rh2": "4 In at 2.78 Å, 4 Y at 2.90 Å and 5 Rh (1 at 3.10 and 4 at 3.28 Å)", "Rh3": "8 In (4 at 2.79 and 4 at 2.80 Å) and 6 Rh (1 at 3.10, 1 at 3.11 and 4 at 3.28 Å)", "In1": "8 Rh (4 at 2.78 and 4 at 2.80 Å), 5 In (1 at 3.12 and 4 at 3.28 Å) and 1 Y at 3.28 Å", "In2": "8 Rh at 2.79 Å and 6 In (2 at 3.12 and 4 at 3.28 Å)"}, "lowest_mixture_of_other_formulas": [{"formula": "YRh4In3", "space_group": "P4/mmm", "share_of_atoms": 0.8, "formation_energy_eV_per_atom": -0.684, "structure_is_by_analogy": true}, {"formula": "RhIn", "space_group": "Pm-3m", "share_of_atoms": 0.2, "formation_energy_eV_per_atom": -0.515, "structure_is_from": "the Materials Project"}], "energy_above_that_mixture_meV_per_atom": 67}, "notes_on_the_results": {"notes": ["In a separate calculation of its elastic constants at 0 K, a strain lowered the structure's energy, so it came out mechanically unstable. These values are for it undistorted.", "No lower state came from starting with parallel or opposed spins."]}, "run_times": {"relaxation_and_ground_state": ["The learned potential PET-MAD, first guess at the structure, which DFT may not use (10 atoms): 20 s on 4 vCPUs (Intel Xeon).", "r²SCAN single point, 7 runs (10 atoms): from 6 s (256 k-points, light settings) to 14 s (256 k-points, spin-polarised, light settings) on 4 vCPUs (AMD EPYC), summing to 74 s.", "r²SCAN single point, 4 runs (20 atoms, 128 k-points, spin-polarised, light settings): 13 to 74 s each on 16 vCPUs (AMD EPYC), summing to 2.0 min.", "r²SCAN relaxation, 2 runs (10 atoms): 6 s (484 k-points, 4 steps) and 9 s (256 k-points, 6 steps) on 16 vCPUs (AMD EPYC).", "r²SCAN single point with band energies (10 atoms, 288 k-points, bands at 141 k-points): 10 s on 16 vCPUs (AMD EPYC).", "Together these used 46 vCPU-minutes."]}}